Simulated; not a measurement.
{"formula": "SrGeSe2", "space_group": "Pmc2_1", "property": "effective masses", "method": {"name": "r²SCAN+rVV10 without spin–orbit coupling or phonons, as the bare bands' conductivity masses, averaged over each edge's carriers at 300 K", "program": "The DFT code and BoltzTraP2 26.3.1", "known_error": "In our tests against HSE06 with spin–orbit coupling, r²SCAN's mean masses were 8% off for the electrons of 12 semiconductors and 13% off for the holes of nine, which were mostly too light."}, "notes": ["A carrier's mass is the harmonic mean over directions.", "The distance to the next band is the least at one k-point, among the states within 0.1 eV of the edge.", "Coordinates of k are in the reciprocal axes of the conventional cell."], "caution": "The crystal's structure or ground state is in some doubt; see the notes after the results.", "structure": {"cell": {"a": 4.204, "b": 4.282, "c": 11.469}, "sites": [["Sr", "2a", 0, 0.2165, 0], ["Ge", "2b", 0.5, 0.3665, 0.2294], ["Se", "2a", 0, 0.2639, 0.718], ["Se", "2b", 0.5, 0.2851, 0.4377]], "relaxed_in": "r²SCAN+rVV10", "starting_structure": "a calculated one from the Open Quantum Materials Database"}, "values": {"electron_mass_mₑ": 0.36, "electron_masses_by_direction_mₑ": {"along b": 0.26, "along a": 0.43, "along c": 0.46}, "electron_density_of_states_mass_mₑ": 0.48, "effective_density_of_conduction_states_at_300_K_per_cm3": 8.4e+18, "conduction_bottom_at": "zone-boundary point k = (0, 0.5, 0)", "distance_to_the_next_conduction_band_eV": 0.36, "hole_mass_mₑ": 0.57, "hole_masses_by_direction_mₑ": {"along a": 0.34, "along c": 0.84, "along b": 0.88}, "hole_density_of_states_mass_mₑ": 1.1, "effective_density_of_valence_states_at_300_K_per_cm3": 3.1e+19, "valence_top_at": "near k = (0.07, 0.49, 0.02)", "distance_to_the_next_valence_band_eV": 0.0}, "ground_state": {"method": "r²SCAN+rVV10", "program": "dft", "energy_above_hull_meV_per_atom": 42, "magnetic_order": "none"}, "notes_on_the_results": {"notes": ["The remaining notes are on the crystal's structure and ground state.", "At its size, the gap in r²SCAN+rVV10 is typically 20 to 40% too narrow, by our tests, and can be under half the real one."]}, "run_times": {"this_property": ["r²SCAN+rVV10 single point with band energies, 2 runs (8 atoms, 50 k-points): 10 s (bands at 2 k-points) and 20 s (bands at 54 k-points) on 4 vCPUs (AMD EPYC).", "r²SCAN+rVV10 single point with band energies, 5 runs (8 atoms, 50 k-points): from 12 s (bands at 251 k-points) to 21 s (bands at 246 k-points) on 16 vCPUs (AMD EPYC), summing to 89 s.", "BoltzTraP2, band interpolation and Boltzmann transport (8 atoms, 4 bands, 737 irreducible k-points): 24 s on 4 vCPUs (AMD EPYC).", "Together these used 27 vCPU-minutes."]}}